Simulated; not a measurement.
{"film": "amorphous In–Ga oxide (In:Ga = 1:1)", "defect": "one added H", "series": "Added H atoms in amorphous In–Ga oxide (In:Ga = 1:1), from site to site", "method": "Plane-wave PAW DFT in our DFT code, at the one k-point (¼, ¼, ¼) and at the film's own fixed lattice. r²SCAN found the structures, with the middle of a smooth cutoff at 330 eV in the searches and then at 540 eV. HSE06, DD-PBE0 and HISS are single points at those structures, at 510 eV. DD-PBE0 has 1/ε∞ = 0.275 of exact exchange, by the film's calculated ε∞, and HISS is a double range-separated hybrid. An even number of electrons was relaxed without spin, and then tested for a lower magnetic state in r²SCAN, but in the hybrids only at saddles with a narrow gap. \"HSE06, relaxed\" is no single point, but has each structure converged again in HSE06. At each charge DFT relaxed starting structures about the site, and for a full shell that stayed there a learned potential proposed more. The lowest form at the site was taken, which needn't be the lowest in the cell. Where hops were searched, it then settled, step by step, into any lower minimum that it reaches with its electrons kept, either over less than 0.2 eV or, if that minimum is no hop away, by a way no higher than its lowest hop. Values are for the settled form unless they say otherwise. H was searched throughout one sphere, of radius 3.5 Å about an O, so its forms lie at different places. At +1 it's a hydroxyl. At −1 it was searched as H⁻ on metal, and separately as a hydroxyl beside two electrons that metals trap within 4.2 Å of the H, and a level takes the lower of those in each method unless it says otherwise. That second search mostly began by drawing two metals together as the O between them made way. It had no learned potential, hops or settling, so how fast its form arises is unknown, and charge 0 wasn't started from it. A hop moves an O or H by over 1.5 Å to another site, or changes what an H is bonded to. It keeps any trapped electrons at every minimum and saddle on its way, and in r²SCAN has a barrier back of at least 0.15 eV. Its barrier is r²SCAN's highest saddle over the start, with no zero-point energy or correction for images. Where it has several, those within 0.1 eV of that one were tested too, and some lower ones, as where its prefactor is large. Its rate adds the waiting time over any of them that lengthens the wait by a quarter or more in some method. An untested one may still be the slowest. A rate is along that one way, and counts no time in any minimum but the start. A hop's end may fall further. A single hop may be undone, so these aren't the activation energies of diffusion. Climbing-image nudged elastic bands (NEBs) ran towards the likeliest neighbouring minima. A saddle was sought at each hump, and any that converged was relaxed down both sides, until saddles, or NEBs with no hump, joined the two ends, or a few rounds had run. The lowest hops found are given, with each sort of end in turn. Rates are from harmonic transition-state theory with quantum modes and no thermal expansion, times Skodje and Truhlar's tunnelling factor for a parabolic barrier. A prefactor is one saddle's rate divided by exp(−barrier/kT), so it includes the zero-point energy, which the barrier leaves out. Every method's rate has r²SCAN's prefactor, in which any other mode within 15 cm⁻¹ of zero counts as 15. The modes are the whole cell's, at the lower cutoff. Structures and charges are r²SCAN's. In, Ga and Zn count as bonded to O within 2.65, 2.35 and 2.5 Å, and to H within 2.45, 2.2 and 2.25. A bond to O is broken or made if it passes that by 0.15 Å on both sides. Coordinates are in Å from the O, the vacant site, the H or the middle of two H.", "film's_making": "The film is modelled by 8 cubic, periodic and stoichiometric cells of 180 atoms, with no surface and no hydrogen of their own. A learned potential cooled each from a melt, at 10 K/ps from 1,900 to 700 K, at no pressure. r²SCAN relaxed the cells to zero pressure, though a cube keeps a shear stress of about 1 GPa, and aged them: it put a vacancy (neutral, and +2) or a proton at each O, or a hydride beside each metal atom, relaxed, undid that and relaxed again, and kept any form that was over 0.04 eV lower with no O–O or metal–metal bond. A wider search can still find lower ones. A sputtered or ALD film isn't made so, and its structure may differ.", "known_errors": "At 34 sites r²SCAN's search was repeated with twice the effort and another seed. Of their 50 lowest barriers, 37 stayed within 0.05 eV. The rest moved by a median of 24%, and three several-fold, mostly as the defect began in another form. At the full cutoff and with opposite finite differences, 12 hops' r²SCAN prefactors moved by 0.08 of a decade (root mean square; 20%), but the harmonic approximation itself wasn't tested. Converged again in cells eight times as large, in r²SCAN at the lower cutoff, 61 barriers moved by 0.10 eV (root mean square; 12% of their mean), and most where the defect rearranges the film widely. Nine more had saddles whose filled level lay over r²SCAN's conduction edge or within 0.3 eV of it, and at least four of those ionised. Even with their electrons kept at the defect, the nine fell by 25% on average (17% in HSE06 at those structures), and two by over 75%. At the same structures, 31 r²SCAN barriers differed in VASP by 0.05 eV (root mean square; 6%). Against the RPA at the same structures, 36 barriers of defects with H were on average 12% lower in r²SCAN, and 7 to 8% in HSE06 and DD-PBE0, while HISS's scattered by 12%. For 24 of bare vacancies, the root mean square difference was 5% in HSE06 and DD-PBE0, 10% in r²SCAN and 14% in HISS. ", "lab_check": "We found no measurement of single hops in a film, or of H⁻'s, so only H⁺'s long-range diffusion was tested. For H⁺ in crystalline In₂O₃, HSE06's diffusivity at 450 °C was 6 times the measured one, within our bar of 30 times, but its activation energy was 44% (0.21 eV) too high, which misses our bar of 25%. In amorphous InGaZnO₄, HSE06's diffusivity (a geometric mean of eight cells) was off from four measured ones by a factor of 12 (from the logarithms' root mean square), within the bar of 30, being about 12 times too low at 100 °C and 19 times too high at 400. Its activation energy was 54% (0.44 eV) over the slope through those four, which misses the bar of 25%, and the other methods' were 46 to 68% over. The search was widened after the first comparison, in which HSE06 had a factor of 14 and 61%. The four are from one study, by way of a later paper's figure, of films rich in H whose ratio we took to be 1:1:1, and don't lie on one line: deuterium's slope up to 200 °C is 0.89 eV, and H's from 300 °C is 1.29. In crystalline ZnO, where we set no bar as measured slopes disagree, HSE06's diffusivity at 300 °C was about 85 times two measured ones, which traps may lower. Models of films' anneals and transistors' drift that were built on like calculations have missed their tests against measurements.", "cell": {"atoms": "In36 Ga36 O108", "side_Å": 13.21, "film's_density_g/cm³": 6.02}, "site": "cell 5, site 125, an O that was chosen at random, apart from its cell's others", "charges": [{"charge": "+1", "start": {"hydrogen_is": "a hydroxyl", "hydrogen": [{"nearest_O_Å": 1.04, "next_O_Å": 1.44, "between_those_O_Å": 2.47, "nearest_O's_metals": "Ga at 1.89 Å (4 O), In at 2.16 Å (5 O), In at 2.61 Å (6 O)", "Bader_charge_e": 0.64}]}, "search": "29 relaxations at neighbouring places, 79 NEBs and 107 saddles", "hops": [{"hop": "the proton moves to another O", "saddles_on_the_way": 1, "H_moves_Å": [0.58], "film's_change": {"furthest_move": "Ga by 1.20 Å", "move_over_0.5_Å": "1 Ga and 1 O", "bonds_broken": "1 Ga–O", "bonds_made": "1 Ga–O"}, "saddle": {"its_unstable_mode_moves_most": "Ga", "hydrogen": [{"nearest_O_Å": 1.049, "next_O_Å": 1.44, "between_those_O_Å": 2.46, "nearest_O's_metals": "Ga at 1.84 Å (5 O), In at 2.16 Å (5 O), In at 2.39 Å (6 O)", "Bader_charge_e": 0.64}], "moving_O's_metals": "Ga at 1.78 Å (4 O), In at 2.10 Å (6 O), Ga at 2.27 Å (5 O)", "atoms_within_3.5_Å_of_the_moving_O_xyz": "O 0.00 0.00 0.00; Ga 1.00 -0.11 1.47; In -1.60 0.97 -0.96; Ga 0.88 -1.98 -0.68; O 2.00 -1.55 0.71; O 1.12 -1.04 -2.25; H 1.79 -0.24 -2.18; O -0.61 -2.86 -0.33; O 0.20 -0.71 3.02; O -1.51 2.78 0.22; O -0.02 1.86 -2.63; O 1.60 2.78 -0.24; O -1.87 -0.10 -2.71; Ga 0.14 3.31 0.77; O -3.40 0.19 -0.29", "imaginary_wavenumber_cm⁻¹": 116}, "end": {"hydrogen_is": "a hydroxyl", "hydrogen": [{"nearest_O_Å": 1.006, "next_O_Å": 1.62, "between_those_O_Å": 2.58, "nearest_O's_metals": "Ga at 1.91 Å (4 O), In at 2.18 Å (5 O), In at 2.53 Å (6 O)", "Bader_charge_e": 0.63}]}, "end_over_the_start_eV": {"r²SCAN": 0.09, "HSE06": 0.13, "DD-PBE0": 0.14, "HISS": 0.18, "HSE06, relaxed": 0.13}, "barrier_eV": {"r²SCAN": 0.39, "HSE06": 0.41, "DD-PBE0": 0.42, "HISS": 0.46, "HSE06, relaxed": 0.41}, "barrier's_range_across_methods": {"eV": 0.06, "percent_of_their_mean": 15}, "zero-point_change_eV": -0.02, "rates": {"100 °C": {"prefactor_THz": 6.0, "log10_of_the_rate_per_second": {"r²SCAN": 7.5, "HSE06": 7.2, "DD-PBE0": 7.1, "HISS": 6.6, "HSE06, relaxed": 7.2}, "range_in_decades": 0.9, "H's_rate_over_D's": 1.1}, "250 °C": {"prefactor_THz": 5.4, "log10_of_the_rate_per_second": {"r²SCAN": 9.0, "HSE06": 8.8, "DD-PBE0": 8.7, "HISS": 8.4, "HSE06, relaxed": 8.8}, "range_in_decades": 0.6, "H's_rate_over_D's": 1.0}, "400 °C": {"prefactor_THz": 5.2, "log10_of_the_rate_per_second": {"r²SCAN": 9.8, "HSE06": 9.6, "DD-PBE0": 9.6, "HISS": 9.3, "HSE06, relaxed": 9.6}, "range_in_decades": 0.5, "H's_rate_over_D's": 1.0}}}, {"hop": "the proton moves to another O", "saddles_on_the_way": 3, "at_the_highest": "a rearrangement on the way", "H_moves_Å": [2.4], "film's_change": {"furthest_move": "Ga by 0.52 Å", "move_over_0.5_Å": "1 Ga", "bonds_broken": "1 Ga–O"}, "saddle": {"its_unstable_mode_moves_most": "Ga", "hydrogen": [{"nearest_O_Å": 0.973, "next_O_Å": 2.35, "between_those_O_Å": 2.86, "nearest_O's_metals": "Ga at 1.94 Å (4 O), Ga at 2.26 Å (4 O), Ga at 2.32 Å (5 O)", "Bader_charge_e": 0.58}], "moving_O's_metals": "Ga at 1.85 Å (4 O), In at 2.07 Å (6 O), In at 2.18 Å (6 O)", "atoms_within_3.5_Å_of_the_moving_O_xyz": "O 0.00 0.00 0.00; Ga -1.15 -1.26 -0.72; In -0.29 1.57 1.32; In 1.53 0.41 -1.50; Ga 1.67 -0.89 1.54; O 0.16 -2.58 -0.87; O 2.66 -0.59 0.11; O 1.59 2.32 -0.39; O 1.30 0.68 2.46; O -1.94 0.61 2.06; O 0.43 -0.84 -2.74; O -1.77 -2.36 0.80; O -2.56 -0.96 -1.83; O -1.05 3.12 0.05; O 0.98 -2.45 1.99", "imaginary_wavenumber_cm⁻¹": 104}, "end": {"hydrogen_is": "a hydroxyl", "hydrogen": [{"nearest_O_Å": 0.976, "next_O_Å": 2.18, "between_those_O_Å": 3.07, "nearest_O's_metals": "Ga at 1.94 Å (4 O), Ga at 1.94 Å (4 O)", "Bader_charge_e": 0.59}]}, "end_over_the_start_eV": {"r²SCAN": 0.86, "HSE06": 0.91, "DD-PBE0": 0.91, "HISS": 0.93, "HSE06, relaxed": 0.91}, "barrier_eV": {"r²SCAN": 1.07, "HSE06": 1.2, "DD-PBE0": 1.22, "HISS": 1.4, "HSE06, relaxed": 1.2}, "barrier's_range_across_methods": {"eV": 0.33, "percent_of_their_mean": 27}, "zero-point_change_eV": -0.04, "other_saddles_that_slow_it": [{"over_r²SCAN's_highest_eV": {"r²SCAN": -0.1, "HSE06": -0.09, "DD-PBE0": -0.06, "HISS": 0.02}, "imaginary_wavenumber_cm⁻¹": 579, "zero-point_change_eV": -0.16, "prefactor_THz": {"100 °C": 2100.0, "250 °C": 790.0, "400 °C": 490.0}}], "rates": {"100 °C": {"prefactor_THz": 71.0, "log10_of_the_rate_per_second": {"r²SCAN": -0.7, "HSE06": -2.3, "DD-PBE0": -2.7, "HISS": -5.1, "HSE06, relaxed": -2.3}, "range_in_decades": 4.4, "H's_rate_over_D's": 0.7}, "250 °C": {"prefactor_THz": 80.0, "log10_of_the_rate_per_second": {"r²SCAN": 3.5, "HSE06": 2.4, "DD-PBE0": 2.1, "HISS": 0.3, "HSE06, relaxed": 2.4}, "range_in_decades": 3.2, "H's_rate_over_D's": 0.8}, "400 °C": {"prefactor_THz": 91.0, "log10_of_the_rate_per_second": {"r²SCAN": 5.9, "HSE06": 5.0, "DD-PBE0": 4.8, "HISS": 3.4, "HSE06, relaxed": 5.0}, "range_in_decades": 2.5, "H's_rate_over_D's": 0.8}}, "notes": ["Its rates, and H's over D's (in r²SCAN), count the other saddle given too, while the barrier and the prefactor beside them are those of r²SCAN's highest alone. A height over it is from single points at both saddles, as the search left them, with spin tested only at a narrow gap. Relaxed HSE06 takes HSE06's."]}, {"hop": "the proton moves to another O", "saddles_on_the_way": 2, "H_moves_Å": [3.56], "film's_change": {"furthest_move": "O by 0.61 Å", "move_over_0.5_Å": "1 O"}, "saddle": {"its_unstable_mode_moves_most": "H", "hydrogen": [{"nearest_O_Å": 1.211, "next_O_Å": 1.25, "between_those_O_Å": 2.4, "nearest_O's_metals": "Ga at 1.87 Å (4 O), In at 2.18 Å (5 O), In at 2.35 Å (6 O)", "Bader_charge_e": 0.59}], "atoms_within_3.5_Å_of_the_moving_H_xyz": "H 0.00 0.00 0.00; O -0.89 -0.82 -0.05; O 1.17 0.37 0.24; In 0.81 -1.68 1.01; Ga -2.26 0.35 0.45; O -1.51 1.79 -0.37; In 1.54 1.39 -1.57; O 1.23 -2.25 -0.97; In -0.46 -1.83 -2.12; O 0.19 -0.73 2.84; O 0.22 2.28 2.25; In 2.16 1.69 1.71; Ga -0.61 0.94 3.10; O -2.29 0.62 2.32; O -0.04 1.70 -2.94; O 1.24 3.16 -0.57", "imaginary_wavenumber_cm⁻¹": 982}, "end": {"hydrogen_is": "a hydroxyl", "hydrogen": [{"nearest_O_Å": 0.991, "next_O_Å": 1.82, "between_those_O_Å": 2.79, "nearest_O's_metals": "In at 2.17 Å (4 O), In at 2.23 Å (5 O), In at 2.26 Å (5 O)", "Bader_charge_e": 0.6}]}, "end_over_the_start_eV": {"r²SCAN": 0.51, "HSE06": 0.52, "DD-PBE0": 0.52, "HISS": 0.51, "HSE06, relaxed": 0.54}, "barrier_eV": {"r²SCAN": 1.11, "HSE06": 1.14, "DD-PBE0": 1.15, "HISS": 1.22, "HSE06, relaxed": 1.15}, "barrier's_range_across_methods": {"eV": 0.11, "percent_of_their_mean": 9}, "zero-point_change_eV": -0.08, "other_saddles_that_slow_it": [{"over_r²SCAN's_highest_eV": {"r²SCAN": -0.11, "HSE06": -0.2, "DD-PBE0": -0.23, "HISS": -0.37}, "imaginary_wavenumber_cm⁻¹": 238, "zero-point_change_eV": 0.03, "prefactor_THz": {"100 °C": 2.2, "250 °C": 3.5, "400 °C": 4.7}}], "rates": {"100 °C": {"prefactor_THz": 160.0, "log10_of_the_rate_per_second": {"r²SCAN": -1.3, "HSE06": -1.2, "DD-PBE0": -1.4, "HISS": -2.2, "HSE06, relaxed": -1.4}, "range_in_decades": 1.0, "H's_rate_over_D's": 1.7}, "250 °C": {"prefactor_THz": 66.0, "log10_of_the_rate_per_second": {"r²SCAN": 2.7, "HSE06": 2.8, "DD-PBE0": 2.7, "HISS": 2.1, "HSE06, relaxed": 2.7}, "range_in_decades": 0.7, "H's_rate_over_D's": 1.5}, "400 °C": {"prefactor_THz": 44.0, "log10_of_the_rate_per_second": {"r²SCAN": 5.0, "HSE06": 5.0, "DD-PBE0": 4.9, "HISS": 4.5, "HSE06, relaxed": 4.9}, "range_in_decades": 0.5, "H's_rate_over_D's": 1.4}}, "notes": ["Its rates, and H's over D's (in r²SCAN), count the other saddle given too, while the barrier and the prefactor beside them are those of r²SCAN's highest alone. A height over it is from single points at both saddles, as the search left them, with spin tested only at a narrow gap. Relaxed HSE06 takes HSE06's."]}], "notes": ["It also shifts to and from a neighbouring place, over less than 0.2 eV and with too low a barrier back to count as a hop."]}, {"charge": "−1", "start": {"hydrogen_is": "H on metal", "hydrogen": [{"nearest_O_Å": 2.6, "its_metals": "In at 1.80 Å (5 O), In at 2.12 Å (5 O)", "Bader_charge_e": -0.43}]}, "search": "22 relaxations at neighbouring places, 18 NEBs and 21 saddles", "ionising": "It can give electrons to the conduction band, as it becomes a hydroxyl. In r²SCAN the lowest such way found has its top 0.99 eV over the start. That is only an upper bound, and has no rate, since the band lies well over its true edge at this k-point.", "hops": [{"hop": "H moves among the metals", "saddles_on_the_way": 2, "H_moves_Å": [4.15], "film's_change": {"furthest_move": "O by 0.85 Å", "move_over_0.5_Å": "6 O, 1 Ga and 1 In", "bonds_broken": "1 In–O and 2 Ga–O", "bonds_made": "1 In–O and 1 Ga–O"}, "saddle": {"its_unstable_mode_moves_most": "H", "hydrogen": [{"nearest_O_Å": 2.349, "its_metals": "Ga at 1.79 Å (4 O), Ga at 2.15 Å (4 O)", "Bader_charge_e": -0.52}], "atoms_within_3.5_Å_of_the_moving_H_xyz": "H 0.00 0.00 0.00; Ga 1.06 0.51 1.35; Ga -1.81 -0.21 1.15; O 1.55 1.77 -0.02; O -1.27 -1.94 0.49; O -0.63 0.66 2.30; In 1.63 0.62 -1.93; O 1.61 -1.26 1.62; Ga 0.49 -2.44 0.78; O -1.31 2.63 -0.57; O -0.20 0.79 -2.90; O -3.02 -0.05 -0.24; Ga 0.32 3.12 0.24; Ga -2.46 -1.74 -0.95; O 3.10 -0.50 -0.94; O 1.40 -2.90 -0.75", "imaginary_wavenumber_cm⁻¹": 173}, "end": {"hydrogen_is": "H on metal", "hydrogen": [{"nearest_O_Å": 2.111, "its_metals": "Ga at 1.56 Å (4 O), Ga at 2.00 Å (4 O)", "Bader_charge_e": -0.45}]}, "end_over_the_start_eV": {"r²SCAN": 0.39, "HSE06": 0.37, "DD-PBE0": 0.38, "HISS": 0.42, "HSE06, relaxed": 0.37}, "barrier_eV": {"r²SCAN": 0.88, "HSE06": 0.88, "DD-PBE0": 0.9, "HISS": 0.99, "HSE06, relaxed": 0.89}, "barrier's_range_across_methods": {"eV": 0.11, "percent_of_their_mean": 12}, "zero-point_change_eV": -0.02, "rates": {"100 °C": {"prefactor_THz": 3.3, "log10_of_the_rate_per_second": {"r²SCAN": 0.6, "HSE06": 0.7, "DD-PBE0": 0.4, "HISS": -0.8, "HSE06, relaxed": 0.5}, "range_in_decades": 1.5, "H's_rate_over_D's": 1.1}, "250 °C": {"prefactor_THz": 2.9, "log10_of_the_rate_per_second": {"r²SCAN": 3.9, "HSE06": 4.0, "DD-PBE0": 3.8, "HISS": 2.9, "HSE06, relaxed": 3.9}, "range_in_decades": 1.1, "H's_rate_over_D's": 1.1}, "400 °C": {"prefactor_THz": 2.7, "log10_of_the_rate_per_second": {"r²SCAN": 5.8, "HSE06": 5.9, "DD-PBE0": 5.7, "HISS": 5.0, "HSE06, relaxed": 5.8}, "range_in_decades": 0.8, "H's_rate_over_D's": 1.1}}}, {"hop": "H moves among the metals", "saddles_on_the_way": 3, "at_the_highest": "a rearrangement on the way", "H_moves_Å": [3.95], "film's_change": {"furthest_move": "O by 0.86 Å", "move_over_0.5_Å": "6 O, 2 In and 1 Ga", "bonds_broken": "1 In–O and 2 Ga–O", "bonds_made": "2 In–O and 1 Ga–O"}, "saddle": {"its_unstable_mode_moves_most": "O", "hydrogen": [{"nearest_O_Å": 2.293, "its_metals": "In at 1.81 Å (4 O), In at 1.88 Å (5 O)", "Bader_charge_e": -0.4}], "moving_O's_metals": "Ga at 1.88 Å (5 O), In at 2.16 Å (5 O), In at 2.22 Å (6 O)", "atoms_within_3.5_Å_of_the_moving_O_xyz": "O 0.00 0.00 0.00; Ga -0.62 -1.77 0.15; In 0.85 1.88 0.62; In 0.25 0.11 -2.20; H -1.01 2.07 0.80; O -0.05 -1.95 -1.67; O 1.12 1.94 -1.50; O 0.85 -2.28 1.29; In 2.35 -0.73 1.35; O 1.05 0.78 2.54; In -2.19 1.76 -0.53; O -2.49 -1.69 0.61; O -1.73 0.88 -2.39; O 2.87 1.28 0.90; O 3.04 -1.63 -0.50", "imaginary_wavenumber_cm⁻¹": 137}, "end": {"hydrogen_is": "H on metal", "hydrogen": [{"nearest_O_Å": 2.24, "its_metals": "In at 1.86 Å (5 O), In at 2.09 Å (5 O), In at 2.15 Å (5 O)", "Bader_charge_e": -0.43}]}, "end_over_the_start_eV": {"r²SCAN": 0.88, "HSE06": 0.8, "DD-PBE0": 0.81, "HISS": 0.88, "HSE06, relaxed": 0.8}, "barrier_eV": {"r²SCAN": 1.24, "HSE06": 1.18, "DD-PBE0": 1.19, "HISS": 1.31, "HSE06, relaxed": 1.19}, "barrier's_range_across_methods": {"eV": 0.13, "percent_of_their_mean": 11}, "zero-point_change_eV": 0.03, "rates": {"100 °C": {"prefactor_THz": 1.3, "log10_of_the_rate_per_second": {"r²SCAN": -4.6, "HSE06": -3.8, "DD-PBE0": -4.0, "HISS": -5.5, "HSE06, relaxed": -3.9}, "range_in_decades": 1.7, "H's_rate_over_D's": 0.8}, "250 °C": {"prefactor_THz": 1.6, "log10_of_the_rate_per_second": {"r²SCAN": 0.3, "HSE06": 0.9, "DD-PBE0": 0.7, "HISS": -0.4, "HSE06, relaxed": 0.8}, "range_in_decades": 1.2, "H's_rate_over_D's": 0.9}, "400 °C": {"prefactor_THz": 1.7, "log10_of_the_rate_per_second": {"r²SCAN": 3.0, "HSE06": 3.4, "DD-PBE0": 3.3, "HISS": 2.5, "HSE06, relaxed": 3.3}, "range_in_decades": 1.0, "H's_rate_over_D's": 0.9}}}]}], "note_on_the_runs": "A run of rough relaxations has up to four, with the time of all and the steps of the longest.", "run_times": ["rough r²SCAN relaxations of a search, in our DFT code, 15 runs (181 atoms): 146 to 744 s each on 8 vCPUs (AMD EPYC, Intel Xeon).", "rough r²SCAN bands, with their saddles and descents, in our DFT code, 97 runs (181 atoms): 113 to 2,624 s each on 8 vCPUs (AMD EPYC, Intel Xeon).", "r²SCAN saddle search and single point, in our DFT code, 6 runs (181 atoms): 222 to 417 s each on 8 vCPUs (AMD EPYC, Intel Xeon).", "single points in HSE06, DD-PBE0, HISS, with the search for lower states, in our DFT code, 10 runs (181 atoms): 38 to 43 s each on one H200.", "HSE06 saddle search and single point, in our DFT code, 5 runs (181 atoms): 29 to 32 s each on one H200.", "r²SCAN relaxation and single point, in our DFT code, 5 runs (181 atoms): 180 to 221 s each on 8 vCPUs (AMD EPYC).", "HSE06 relaxation and single point, in our DFT code, 5 runs (181 atoms): 21 to 22 s each on one H200.", "the whole cell's rough r²SCAN force constants, by finite differences, in our DFT code, 7 runs (181 atoms): 180 to 196 s each on one H200.", "the whole cell's rough r²SCAN force constants, by finite differences, in our DFT code, 3 runs (181 atoms): 206 to 292 s each on one H100.", "single points in r²SCAN, HSE06, DD-PBE0, HISS, with the search for lower states, in our DFT code, 5 runs (181 atoms): 43 to 49 s each on one H100."]}